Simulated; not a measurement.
{"formula": "YAg6Al2", "space_group": "P4/mmm", "property": "plasma frequency and Fermi velocity", "method": {"name": "r²SCAN", "program": "The DFT code and BoltzTraP2 26.3.1", "known_error": "In our tests on 28 metals, its plasma frequencies missed the measured ones by 13% in the median and were mostly too high, most of all in the magnets Fe and FeSn, at 1.7 and 2.6 times the measured."}, "notes": ["BoltzTraP2 interpolated the bands from 780 irreducible k-points. The sums over the Fermi surface are at 300 K, without spin–orbit coupling. The plasma frequency is Drude's, unscreened. All electrons are taken to have one mean free path λ, which isn't calculated. Correlations that make electrons heavier are left out."], "values": {"plasma_frequency_eV": 5.39, "rms_fermi_velocity_1e5_m_per_s": 6.92, "resistivity_times_mean_free_path_1e-16_ohm_m2": 12.5, "lowest_plasma_frequency_eV": 5.23, "highest_plasma_frequency_eV": 5.47, "resistivity_times_mean_free_path_along_best_axis_1e-16_ohm_m2": 12.1, "resistivity_times_mean_free_path_along_worst_axis_1e-16_ohm_m2": 13.5}, "structure": {"cell": {"a": 4.247, "c": 9.363}, "sites": [["Y", "1a", 0, 0, 0], ["Ag", "1b", 0, 0, 0.5], ["Ag", "1d", 0.5, 0.5, 0.5], ["Ag", "4i", 0, 0.5, 0.2907], ["Al", "2h", 0.5, 0.5, 0.1333]], "relaxed_in": "r²SCAN", "starting_structure": "a calculated one from the Alexandria database"}, "ground_state": {"method": "r²SCAN", "program": "dft", "energy_above_hull_meV_per_atom": 58, "magnetic_order": "none"}, "notes_on_the_results": {"notes": ["The plasma frequency is 5.47 eV in the ab plane and 5.23 along c, with a root mean square of 5.39. On their own k-mesh, these sums have 0.44 states per eV and atom at the Fermi level.", "The resistivity times λ is 12.1 × 10⁻¹⁶ Ω m² in the ab plane and 13.5 along c, with a harmonic mean of 12.5."]}, "run_times": {"this_property": ["r²SCAN single point with band energies (9 atoms, 294 k-points, bands at 56 k-points): 16 s on 4 vCPUs (AMD EPYC).", "r²SCAN single point with band energies, 6 runs (9 atoms, 294 k-points): from 7 s (bands at 126 k-points) to 14 s (bands at 780 k-points) on 16 vCPUs (AMD EPYC), summing to 66 s.", "BoltzTraP2, band interpolation and Boltzmann transport, 4 runs (9 atoms, 7 bands): from 10 s (56 irreducible k-points) to 15 s (780 irreducible k-points) on 4 vCPUs (AMD EPYC), summing to 51 s.", "Together these used 22 vCPU-minutes."]}}